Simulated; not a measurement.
{"formula": "Cs3K2AuSb2", "space_group": "R-3m", "property": "relaxed structure and formation energy", "method": {"name": "r²SCAN+rVV10", "program": "dft"}, "notes": ["A learned potential took the relaxation's first steps, and DFT finished it. No distortion of lower symmetry was looked for, except any that an order of spins or orbitals brings, so the crystal may be unstable against one.", "The values with spin–orbit coupling rest on a further run, with no atom moved. All the others leave it out.", "The hull is built from a list of measured and predicted phases of these elements, in the same method. Most of those were relaxed by a learned potential and then loosely by DFT, which in a few left the potential's cell as it was.", "In our tests the cohesive energies of 22 transition metals missed by 0.4 eV per atom on average, and a compound carries its elements' errors in proportion.", "A label such as Cs1 counts that element's sites, in the structure's order.", "The formation energy is relative to bcc Cs, bcc K, fcc Au and rhombohedral Sb.", "Our list of phases has no other structure of this formula, so none was compared.", "The gap in r²SCAN+rVV10 is typically 20 to 30% too narrow, by our tests.", "With spin–orbit coupling a gap in r²SCAN+rVV10 is usually too narrow, so it needn't be nearer the real one than the gap without."], "values": {"formation_energy_eV_per_atom": -0.635, "energy_above_hull_meV_per_atom": 0, "cohesive_energy_eV_per_atom": 2.33, "band_gap_eV": 1.63, "gap_is_direct": false, "least_direct_gap_eV": 1.67, "density_g_per_cm3": 4.76, "volume_Å3_per_atom": 40.02, "magnetic_order": "none", "formation_energy_with_spin_orbit_eV_per_atom": -0.632, "band_gap_with_spin_orbit_eV": 1.38, "least_direct_gap_with_spin_orbit_eV": 1.38, "dimensions_of_bonding": 3, "is_polar": false, "nearest_neighbours_Å": {"Au–Sb": 2.66, "K–Sb": 3.58, "Cs–Au": 3.66, "Cs–K": 3.83}, "neighbours": {"Cs1": "6 K at 3.83 Å, 2 Cs at 4.03 Å and 6 Sb at 4.18 Å", "Cs2": "3 Au at 3.66 Å, 4 Cs (3 at 3.92 and 1 at 4.03 Å), 3 Sb at 4.02 Å and 4 K (1 at 4.26 and 3 at 4.43 Å)", "K": "4 Sb (1 at 3.58 and 3 at 3.65 Å) and 7 Cs (3 at 3.83, 1 at 4.26 and 3 at 4.43 Å)", "Au": "2 Sb at 2.66 Å (180° apart) and 6 Cs at 3.66 Å", "Sb": "1 Au at 2.66 Å, 4 K (1 at 3.58 and 3 at 3.65 Å) and 6 Cs (3 at 4.02 and 3 at 4.18 Å) [3 more Cs at 4.98 Å]"}, "lowest_mixture_of_other_formulas": [{"formula": "Cs5AuSb2", "space_group": "R-3m", "share_of_atoms": 0.333, "formation_energy_eV_per_atom": -0.621, "structure_is_from": "Alexandria"}, {"formula": "CsK2Sb", "space_group": "Fm-3m", "share_of_atoms": 0.333, "formation_energy_eV_per_atom": -0.595, "structure_is_from": "the Materials Project"}, {"formula": "CsKAuSb", "space_group": "P2_1/m", "share_of_atoms": 0.333, "formation_energy_eV_per_atom": -0.608, "structure_is_from": "OQMD"}], "energy_above_that_mixture_meV_per_atom": -27}, "structure": {"cell": {"a": 6.179, "c": 29.05}, "sites": [["Cs", "3a", 0, 0, 0], ["Cs", "6c", 0, 0, 0.1386], ["K", "6c", 0, 0, 0.2852], ["Au", "3b", 0, 0, 0.5], ["Sb", "6c", 0, 0, 0.4083]], "relaxed_in": "r²SCAN+rVV10", "before_relaxation": {"source": "a calculated one from the Open Quantum Materials Database", "space_group": "R-3m", "cell": {"a": 6.311, "c": 29.586}, "sites": [["Cs", "3a", 0, 0, 0], ["Cs", "6c", 0, 0, 0.1374], ["K", "6c", 0, 0, 0.2844], ["Au", "3b", 0, 0, 0.5], ["Sb", "6c", 0, 0, 0.4086]]}}, "notes_on_the_results": {"notes": ["The relaxed crystal is itself among the listed phases, one from OQMD.", "No moments survive from a start with parallel spins.", "The band gap is indirect, from the zone-boundary point k = (0, 0, 1.5) to Γ. The least direct gap lies at the zone-boundary point k = (0, 0, 1.5). Here k is in the reciprocal axes of the conventional cell."], "on_the_method": {"known_error": "On compounds with a large volume per atom in our tests, it missed measured formation enthalpies by 0.06 eV per atom and volumes by 1.7% on average. Its competing phases and elements may have used any of our builds. Put on one zero, their energies agreed within 0.13 meV per atom in nine of ten, but about one magnetic run in fifty ended in another state."}}, "run_times": {"relaxation_and_ground_state": ["The learned potential PET-MAD, first guess at the structure, which DFT may not use (8 atoms): 12 s on 4 vCPUs (AMD EPYC).", "r²SCAN+rVV10 single point, 2 runs (8 atoms): 6 s (25 k-points) and 15 s (32 k-points, spin-polarised) on 4 vCPUs.", "r²SCAN+rVV10 relaxation (8 atoms, 32 k-points, 6 steps): 17 s on 4 vCPUs (AMD EPYC).", "r²SCAN+rVV10 relaxation (8 atoms, 108 k-points, 3 steps): 10 s on 16 vCPUs (AMD EPYC).", "r²SCAN+rVV10 single point with band energies, 2 runs (8 atoms, 32 k-points): 9 s (bands at 17 k-points) and 14 s (bands at 40 k-points) on 4 vCPUs (AMD EPYC).", "r²SCAN+rVV10+SOC single point with band energies, 2 runs (8 atoms, 25 k-points): 7 s (bands at 8 k-points) and 11 s (with a search for the band edges over many further k-points) on 16 vCPUs (AMD EPYC).", "Together these used 12 vCPU-minutes."]}}